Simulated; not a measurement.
{"formula": "Ca2CuGe3", "space_group": "Fmmm", "property": "optical response and colour of a metal", "method": {"name": "r²SCAN", "program": "dft", "known_error": "In our tests on 21 metals, its reflectance near 633 nm missed the measured one by 4 percentage points in the median, but by 19 to 28 in copper, TiN and AuAl₂, and in an earlier test by 38 in VN."}, "notes": ["The spectrum is that of independent particles, without local fields or spin–orbit coupling. The free electrons' damping isn't calculated, but taken as 0.1 eV. The transitions between bands are smeared by 0.1 eV, and their lifetimes, which would smooth peaks and dips, are left out.", "A reflectance is a flat surface's at normal incidence, and the colour is that of its mirror reflection in daylight. They and ε are means over polarisations. The film is free-standing and has that mean ε, and the sunlight is AM1.5G. The sphere is far smaller than the wavelength, and a value for a range is a mean over photon energy.", "The lowest plasmon is taken as the first energy at which ε₁ rises through zero with an ε₂ under 2, or under 5 if that zero is sharp. The strongest peak of energy loss can lie far higher. Over 8 eV ε₁ often grazes zero, so the plasmon can be many eV wide, and another zero could have counted. Its energy hasn't been tested against measurement."], "structure": {"cell": {"a": 8.259, "b": 8.705, "c": 14.318}, "sites": [["Ca", "8f", 0.25, 0.25, 0.25], ["Ca", "8h", 0, 0.2443, 0], ["Cu", "8i", 0, 0, 0.3332], ["Ge", "8i", 0, 0, 0.1706], ["Ge", "16n", 0.2428, 0, 0.415]], "relaxed_in": "r²SCAN", "starting_structure": "a calculated one from the Open Quantum Materials Database"}, "values": {"unscreened_plasma_energy_of_free_electrons_eV": 2.06, "least_unscreened_plasma_energy_over_polarisations_eV": 1.61, "polarisation_of_plasmon_and_onset": "along a", "lowest_plasmon_eV": 14.0, "interband_onset_eV": null, "reflectance_percent": {"450 nm": 48, "550 nm": 47, "633 nm": 43, "650 nm": 42}, "permittivity_at_633_nm": {"ε1": 16, "ε2": 17}, "interband_ε2": {"0.5 eV": 16, "0.75 eV": 19, "1 eV": 14, "1.25 eV": 11, "1.5 eV": 8.7, "2 eV": 18, "3 eV": 14, "5 eV": 6.9}, "colour_CIELAB": {"L*": 74, "a*": -2, "b*": -2, "C*": 3}, "sunlight_absorbed_by_an_opaque_piece_percent": 56, "daylight_through_a_10_nm_film_percent": 20, "width_of_hyperbolic_range_eV": 0.0, "absorption_of_a_small_sphere_in_water_um2_per_um3": {"400 to 700 nm": 10, "700 to 1350 nm": 5.6}, "mean_interband_ε2_from_800_to_2500_nm": 14}, "ground_state": {"method": "r²SCAN", "program": "dft", "energy_above_hull_meV_per_atom": 0, "magnetic_order": "none"}, "notes_on_the_results": {"notes": ["The free electrons' plasma energy is 2.06 eV (2.3 along a, 1.6 along b and 2.2 along c). The plasmon is given for light polarised along a, where the crystal conducts best. That polarisation's ε₁ first rises through zero at 0.50 eV, but with an ε₂ of 16 that is too damped to count as a plasmon. The lowest zero that is sharp, or has little loss, is the plasmon at 14.00 eV.", "Up to 8 eV, the mean ε₂ of the transitions between bands has local peaks of 20 at 0.8 eV and 22 at 2.3 eV. For light polarised along a, the ε₂ of the transitions between bands is already over 1 at 0.3 eV, the lowest energy that is looked at, so no onset is given. A clear window, in which it stays under 1 just above the plasmon, is looked for only where the plasmon lies under 5 eV.", "At 633 nm, by axis, ε is 20 + 23i along a, 5.8 + 5.1i along b and 24 + 23i along c. Depending on the polarisation, it reflects 52% along a, 25% along b and 52% along c, a contrast of 27 points.", "The absorption of a small sphere of it in water has no strong, clear peak between 0.5 and 5 eV, but rises to 67 μm² per μm³ by 5 eV. The sphere's plasmon needs ε₁ near −3.5 and a small ε₂.", "From 2.49 eV to 6.72 eV, ε₁ is negative for one polarisation and positive for another, and that is the widest of several such stretches. But to count as hyperbolic it has to be larger in size than ε₂ in both, and no such range is 0.05 eV wide. Within that stretch it comes nearest at 4.00 eV, where ε is −3.8 + 12i along a, 4.2 + 9.8i along b and −2.5 + 11i along c."]}, "run_times": {"this_property": ["r²SCAN single point with independent-particle optics (12 atoms, 243 k-points, 176 bands, k·p interpolation between the k-points): 2.4 min on 4 vCPUs (AMD EPYC)."]}}